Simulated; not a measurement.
{"material": "amorphous SiO₂/largely crystalline HfO₂ with an oxide layer of 75% Pb and 25% Sc", "family": "dipole layers between amorphous silica and largely crystalline hafnia", "design": {"dopant": "Sc", "codopant": "Pb", "share": 75}, "added_cations_1e14_per_cm2": {"Pb": 5.44, "Sc": 1.81}, "method": "Learned potentials made this structure. NEP89 quenched the two films, and PET-MAD relaxed them, and then, with every mass set to 25 u, melted the middle of the stack at 5000 K, held it at 3200 K for 4.5 ps, cooled it to 1400 K in 9 ps and then to 100 K, and relaxed it. r²SCAN at 500 eV (PAW, Γ point, dipole correction) then relaxed it for up to 12 steps, towards 0.12 eV/Å. Atoms tagged 0 stayed where the potentials put them, and those tagged 2 moved as one body. The undoped stacks' and crystalline oxides' values were calculated beforehand in the DFT code, with the same PAW files. A threshold shift is the vacuum step of a blank, which is the same stack with a layer of HfO₂, less this stack's.", "check_against_measurements": "This method missed its check: for six elements, differences between mean shifts were 0.32 V off, where 0.25 was allowed and predicting no change gives 0.44. That supports a large change's direction, and not its size. The other quantities are unchecked. No measured shift was compared for Pb. Measured with Sc alone, in other stacks: −0.05 V for a whole film of its oxide, with fixed charge taken out (Adachi et al., ECS Transactions 11(4), 157, 2007).", "limits": "There is no silicon channel, gate metal or fixed charge, and the layer was put at the interface by hand. The potentials have no explicit long-range electrostatics. PET-MAD's energies favour large dipoles more than r²SCAN's do, so it probably exaggerates differences between layers. The slab's free faces can set its gap. The melt's height is fixed by an assumed volume for each oxide, which the added thickness mostly repeats.", "note": "This is one small glass. Its step scatters from glass to glass by 0.6 to 1.2 V, depending on the layer, so only the mean of many is a prediction. A state's shares are as the DFT code divides it among the atoms, and another division would give other shares.", "zero_of_the_shifts": "The blank only adds HfO₂ to HfO₂, which should shift nothing, yet its vacuum step lies 0.26 ± 0.05 V from that of the stack with no layer, for an unknown cause. So the zero of these shifts is unsure by about that much, and those from the blank were mostly more negative than the measured ones.", "threshold_shift_of_all_cells_V": {"mean": -0.781, "standard_error": 0.069, "cells": 127, "mean_from_the_stack_with_no_layer": -0.507}, "r2SCAN": {"vacuum_step_hafnia_less_silica_eV": 0.23, "slab_gap_eV": 2.747, "highest_filled_state_shares": {"Si": 0.01, "O": 0.72, "Hf": 0.01, "Pb": 0.25, "Sc": 0.01}, "lowest_empty_state_shares": {"Si": 0.03, "O": 0.39, "Hf": 0.0, "Pb": 0.58, "Sc": 0.0}, "threshold_shift_V": -2.252, "largest_force_left_eV_per_angstrom": 0.096, "dopants": {"Pb": {"effective_coordination_number": 2.93, "oxygen_bond_angstrom": 2.303, "share_of_its_oxygens_on_Si": 0.44, "share_of_its_oxygens_on_Hf": 0.61}, "Sc": {"effective_coordination_number": 4.23, "oxygen_bond_angstrom": 2.021, "share_of_its_oxygens_on_Si": 0.5, "share_of_its_oxygens_on_Hf": 0.5}}, "Si_O_Si_bridges": 42, "oxygens_on_one_Si": 12, "O_O_bonds": 0}, "structure_from_the_learned_potentials": {"cell_angstrom": [10.5, 10.5, 30.0], "elements": "Si O Si O Si O Si Si O O O Si O Si O O O Si O O O O Si O Si O O O O Si O O O O O O Si Si Si Si Si O O O O O Si O O O O O O O O O Si O O O Si Si O O O Si O Si O O Si Si O O Hf Hf O O Hf O Hf O O O O Hf Hf O Hf O Hf O O Hf O O O O O Hf O Hf O O O O Hf O O O O Hf O O Hf O O Hf Hf O O Hf O Hf Hf O Hf O O O Hf O O O Hf O O O O O O Hf Hf O Pb Sc Pb O Pb O O Pb Pb O O O O Sc O Pb O", "tags": "01010000111111011111110110011001001011101000011110000010000101001101001012122112212112211222111221112121111122121111221112221212122122122212122211111111111111111", "positions_angstrom": [[3.743, 9.258, 7.572], [5.731, 1.676, 11.303], [0.996, 9.025, 6.73], [3.048, 1.885, 11.069], [5.669, 6.847, 7.738], [3.729, 0.395, 7.785], [1.188, 6.043, 6.411], [9.689, 3.949, 6.179], [0.218, 10.209, 14.927], [7.978, 5.642, 11.25], [9.509, 3.975, 12.615], [8.71, 1.298, 9.568], [1.4, 7.907, 10.763], [9.532, 5.242, 11.626], [6.398, 7.084, 9.163], [5.869, 5.154, 17.017], [7.019, 10.072, 12.34], [6.746, 6.544, 17.074], [0.073, 4.793, 10.363], [8.919, 0.049, 10.526], [5.684, 1.337, 13.955], [10.279, 6.487, 12.312], [3.985, 4.706, 6.532], [9.648, 9.435, 12.663], [1.697, 3.185, 16.968], [5.349, 4.508, 5.606], [6.988, 3.467, 7.44], [8.77, 2.659, 10.433], [1.723, 0.114, 12.775], [10.188, 5.199, 8.845], [9.614, 4.097, 7.807], [2.437, 6.037, 12.331], [8.946, 6.193, 9.129], [3.477, 3.138, 6.77], [4.511, 4.033, 11.072], [4.702, 2.614, 8.852], [6.567, 1.14, 12.636], [8.389, 9.526, 11.652], [4.528, 2.513, 10.566], [4.295, 1.884, 7.468], [9.325, 2.501, 11.957], [2.595, 9.152, 6.422], [4.532, 5.652, 7.782], [8.241, 4.316, 5.474], [0.747, 9.041, 8.341], [0.341, 1.909, 11.734], [1.277, 7.149, 12.241], [8.067, 8.166, 10.841], [8.087, 6.639, 16.244], [8.18, 1.117, 6.436], [0.695, 7.567, 6.064], [9.844, 1.242, 8.445], [0.072, 10.287, 6.242], [0.232, 5.026, 5.593], [1.608, 10.498, 10.201], [2.716, 5.594, 6.007], [6.854, 4.629, 6.288], [5.634, 1.477, 6.655], [7.288, 1.22, 8.846], [8.105, 1.814, 12.791], [9.772, 1.103, 6.794], [0.556, 9.68, 13.48], [5.046, 8.304, 7.235], [3.22, 8.6, 8.965], [2.499, 6.096, 15.472], [7.77, 6.79, 10.069], [6.85, 6.189, 6.798], [1.737, 9.009, 9.622], [0.929, 5.877, 8.022], [10.278, 2.436, 5.995], [1.702, 1.032, 11.446], [7.044, 1.832, 7.35], [4.314, 10.025, 18.928], [3.132, 3.016, 22.513], [5.614, 1.238, 19.051], [1.883, 6.508, 24.1], [5.987, 4.762, 24.524], [9.669, 6.458, 18.88], [2.845, 10.126, 20.332], [0.737, 4.759, 24.526], [1.884, 3.01, 24.1], [4.247, 1.26, 20.834], [8.382, 3.009, 22.514], [7.026, 1.278, 20.523], [9.85, 3.077, 19.087], [9.795, 8.258, 22.996], [7.134, 3.01, 24.1], [4.31, 4.773, 20.835], [2.993, 3.042, 20.358], [0.739, 8.259, 24.52], [4.546, 8.262, 22.995], [5.661, 10.012, 22.71], [1.089, 1.664, 17.132], [5.624, 4.726, 19.12], [7.048, 4.766, 20.589], [0.739, 1.26, 24.523], [8.381, 6.513, 22.513], [4.395, 6.511, 18.97], [5.822, 7.906, 17.063], [5.565, 8.303, 19.197], [3.18, 4.764, 24.472], [8.276, 6.498, 20.41], [0.409, 6.507, 22.71], [9.457, 9.73, 18.847], [4.288, 8.268, 20.857], [1.799, 8.313, 20.541], [8.142, 9.957, 20.421], [8.903, 1.238, 17.475], [0.412, 3.01, 22.709], [3.13, 10.01, 22.512], [7.023, 3.112, 18.706], [9.796, 4.758, 22.997], [1.728, 1.419, 20.239], [1.764, 4.763, 20.678], [10.5, 1.111, 18.889], [9.557, 8.212, 20.854], [8.431, 1.264, 24.471], [1.882, 10.009, 24.097], [0.393, 8.18, 19.052], [9.518, 1.142, 20.775], [1.472, 10.008, 18.656], [9.796, 1.261, 22.996], [5.988, 1.26, 24.525], [7.132, 6.511, 24.099], [8.253, 3.032, 20.382], [3.181, 8.26, 24.47], [2.955, 6.52, 20.423], [3.18, 1.262, 24.465], [6.833, 9.942, 18.766], [8.428, 4.762, 24.468], [4.546, 4.762, 22.996], [1.711, 6.505, 18.76], [8.431, 8.261, 24.472], [8.38, 10.012, 22.514], [0.445, 4.824, 19.13], [5.66, 3.011, 22.711], [3.131, 6.511, 22.513], [5.989, 8.263, 24.522], [0.648, 8.235, 16.957], [0.407, 10.009, 22.71], [9.557, 4.813, 20.863], [4.548, 1.26, 22.994], [7.134, 10.011, 24.101], [5.66, 6.512, 22.708], [10.382, 6.407, 15.689], [1.453, 10.198, 16.488], [3.684, 4.78, 14.407], [3.245, 10.343, 15.822], [7.69, 2.864, 16.575], [0.531, 4.348, 16.858], [6.984, 6.542, 18.762], [8.016, 9.833, 16.762], [3.184, 7.528, 16.905], [7.006, 8.224, 20.642], [1.282, 8.203, 13.461], [4.516, 2.994, 18.97], [5.812, 1.363, 16.957], [4.401, 1.34, 15.565], [2.938, 3.039, 15.882], [3.114, 5.444, 10.27], [2.105, 3.576, 18.516]]}, "structure_after_r2SCAN": {"cell_angstrom": [10.5, 10.5, 30.0], "elements": "Si O Si O Si O Si Si O O O Si O Si O O O Si O O O O Si O Si O O O O Si O O O O O O Si Si Si Si Si O O O O O Si O O O O O O O O O Si O O O Si Si O O O Si O Si O O Si Si O O Hf Hf O O Hf O Hf O O O O Hf Hf O Hf O Hf O O Hf O O O O O Hf O Hf O O O O Hf O O O O Hf O O Hf O O Hf Hf O O Hf O Hf Hf O Hf O O O Hf O O O Hf O O O O O O Hf Hf O Pb Sc Pb O Pb O O Pb Pb O O O O Sc O Pb O", "tags": "01010000111111011111110110011001001011101000011110000010000101001101001012122112212112211222111221112121111122121111221112221212122122122212122211111111111111111", "positions_angstrom": [[3.743, 9.258, 7.572], [5.863, 1.601, 11.25], [0.996, 9.025, 6.73], [3.152, 1.859, 11.066], [5.669, 6.847, 7.738], [3.729, 0.395, 7.785], [1.188, 6.043, 6.411], [9.689, 3.949, 6.179], [0.521, 10.027, 14.982], [7.975, 5.624, 11.254], [9.549, 3.96, 12.601], [8.716, 1.274, 9.57], [1.339, 7.909, 10.699], [9.536, 5.242, 11.631], [6.398, 7.084, 9.163], [6.599, 4.847, 16.828], [7.134, 10.004, 12.316], [7.579, 6.189, 16.921], [0.053, 4.77, 10.354], [8.98, 0.012, 10.495], [5.888, 1.301, 13.896], [10.304, 6.484, 12.285], [3.985, 4.706, 6.532], [9.776, 9.44, 12.663], [2.509, 2.878, 16.898], [5.349, 4.508, 5.606], [6.988, 3.467, 7.44], [8.821, 2.636, 10.421], [1.808, 0.1, 12.758], [10.188, 5.199, 8.845], [9.614, 4.097, 7.807], [2.461, 6.004, 12.162], [8.946, 6.193, 9.129], [3.477, 3.138, 6.77], [4.669, 3.976, 11.112], [4.702, 2.614, 8.852], [6.721, 1.077, 12.572], [8.514, 9.484, 11.646], [4.645, 2.472, 10.581], [4.295, 1.884, 7.468], [9.432, 2.491, 11.925], [2.595, 9.152, 6.422], [4.532, 5.652, 7.782], [8.241, 4.316, 5.474], [0.747, 9.041, 8.341], [0.454, 1.934, 11.694], [1.318, 7.104, 12.139], [8.158, 8.133, 10.835], [8.903, 6.162, 16.055], [8.18, 1.117, 6.436], [0.695, 7.567, 6.064], [9.844, 1.242, 8.445], [0.072, 10.287, 6.242], [0.232, 5.026, 5.593], [1.662, 10.506, 10.182], [2.716, 5.594, 6.007], [6.854, 4.629, 6.288], [5.634, 1.477, 6.655], [7.288, 1.22, 8.846], [8.256, 1.731, 12.743], [9.772, 1.103, 6.794], [0.709, 9.604, 13.473], [5.046, 8.304, 7.235], [3.22, 8.6, 8.965], [3.611, 5.78, 15.404], [7.775, 6.776, 10.075], [6.85, 6.189, 6.798], [1.745, 9.013, 9.612], [0.929, 5.877, 8.022], [10.278, 2.436, 5.995], [1.798, 1.022, 11.437], [7.044, 1.832, 7.35], [5.157, 9.713, 18.778], [4.005, 2.697, 22.381], [6.466, 0.915, 18.947], [2.756, 6.189, 23.968], [6.859, 4.443, 24.392], [10.506, 6.147, 18.743], [3.705, 9.805, 20.198], [1.61, 4.44, 24.394], [2.757, 2.691, 23.968], [5.116, 0.935, 20.699], [9.254, 2.69, 22.382], [7.895, 0.98, 20.396], [10.704, 2.763, 18.981], [10.668, 7.939, 22.864], [8.006, 2.691, 23.968], [5.175, 4.45, 20.703], [3.846, 2.721, 20.246], [1.612, 7.94, 24.388], [5.419, 7.943, 22.863], [6.533, 9.693, 22.578], [1.888, 1.366, 17.002], [6.461, 4.408, 19.036], [7.894, 4.45, 20.491], [1.612, 0.941, 24.391], [9.253, 6.194, 22.381], [5.257, 6.189, 18.853], [6.7, 7.574, 16.929], [6.415, 7.99, 19.06], [4.052, 4.444, 24.34], [9.125, 6.17, 20.273], [1.282, 6.188, 22.578], [10.301, 9.416, 18.716], [5.154, 7.966, 20.713], [2.663, 8.009, 20.411], [8.998, 9.634, 20.299], [9.705, 0.932, 17.417], [1.284, 2.691, 22.578], [4.003, 9.69, 22.38], [7.868, 2.831, 18.575], [10.669, 4.439, 22.865], [2.592, 1.09, 20.116], [2.628, 4.452, 20.576], [11.347, 0.804, 18.798], [10.421, 7.896, 20.713], [9.303, 0.945, 24.339], [2.755, 9.69, 23.965], [1.238, 7.862, 18.943], [10.378, 0.816, 20.653], [2.302, 9.691, 18.504], [10.669, 0.942, 22.864], [6.861, 0.941, 24.393], [8.005, 6.192, 23.967], [9.105, 2.724, 20.26], [4.053, 7.941, 24.338], [3.812, 6.209, 20.295], [4.053, 0.943, 24.333], [7.671, 9.63, 18.68], [9.3, 4.442, 24.336], [5.419, 4.442, 22.864], [2.55, 6.196, 18.653], [9.304, 7.942, 24.34], [9.253, 9.693, 22.382], [1.293, 4.523, 19.043], [6.533, 2.692, 22.579], [4.004, 6.192, 22.381], [6.862, 7.944, 24.391], [1.394, 7.913, 16.815], [1.28, 9.69, 22.578], [10.418, 4.505, 20.731], [5.421, 0.941, 22.862], [8.007, 9.692, 23.969], [6.532, 6.193, 22.577], [11.219, 6.045, 15.587], [2.06, 9.854, 16.35], [5.1, 4.431, 14.857], [3.835, 9.956, 15.668], [8.499, 2.5, 16.46], [1.37, 4.052, 16.767], [7.838, 6.128, 18.586], [8.898, 9.51, 16.658], [4.044, 7.327, 16.774], [7.872, 7.868, 20.475], [1.43, 8.136, 13.373], [5.357, 2.674, 18.839], [6.614, 1.018, 16.846], [5.01, 0.985, 15.641], [3.808, 2.726, 15.902], [3.034, 5.118, 10.291], [2.924, 3.246, 18.438]]}, "run_times": ["melt and quench of 2 cells with the learned potential PET-MAD, 64 runs (161 atoms): 2,574 to 8,389 s each on 4 vCPUs (AMD EPYC, Intel Xeon).", "r²SCAN relaxation, 128 runs (161 atoms): 114 to 1,259 s each on 16 vCPUs (AMD EPYC, Intel Xeon).", "HSE06 single point, 4 runs (161 atoms): 429 to 962 s each on 16 vCPUs (AMD EPYC, Intel Xeon)."]}